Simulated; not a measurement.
{"formula": "Tl2Te3", "space_group": "C2/c", "property": "relaxed structure and formation energy", "method": {"name": "r²SCAN+rVV10", "program": "our DFT code", "known_error": "On compounds with a large volume per atom in our tests, it missed measured formation enthalpies by 0.06 eV per atom and volumes by 1.7% on average. Its competing phases and elements may have used one too. Put on one zero, their energies agreed within 0.13 meV per atom in nine of ten, but about one magnetic run in fifty ended in another state."}, "notes": ["A learned potential took the relaxation's first steps, and DFT finished it. No distortion of lower symmetry was looked for, except any that an order of spins or orbitals brings, so the crystal may be unstable against one.", "The values with spin–orbit coupling rest on a further run, with no atom moved. All the others leave it out. In our tests on six compounds, our DFT code and VASP differed by 0.01 eV per atom on average in the coupling's effect on the formation energy.", "The hull is built from a list of measured and predicted phases of these elements, in the same method. Most of those were relaxed by a learned potential and then loosely by DFT, which in a few left the potential's cell as it was.", "Without spin–orbit coupling, which lowers free atoms of Tl, Pb, Bi and Po, the cohesive energy is too high.", "A label such as Te1 counts that element's sites, in the structure's order.", "The formation energy is relative to hcp Tl and trigonal Te.", "Without spin–orbit coupling, a narrow gap in r²SCAN+rVV10 of a compound of Sb, Te, Hg or Tl can be too wide as well as too narrow.", "With spin–orbit coupling a gap in r²SCAN+rVV10 is usually too narrow, so it needn't be nearer the real one than the gap without."], "caution": "Some of these results are doubtful; see the notes after them.", "values": {"formation_energy_eV_per_atom": -0.224, "energy_above_hull_meV_per_atom": 0, "cohesive_energy_eV_per_atom": 2.67, "band_gap_eV": 0.7, "gap_is_direct": false, "least_direct_gap_eV": 0.88, "density_g_per_cm3": 7.88, "volume_Å3_per_atom": 33.36, "magnetic_order": "none", "formation_energy_with_spin_orbit_eV_per_atom": -0.174, "band_gap_with_spin_orbit_eV": 0.5, "least_direct_gap_with_spin_orbit_eV": 0.75, "dimensions_of_bonding": 3, "is_polar": false, "nearest_neighbours_Å": {"Te–Te": 2.84, "Tl–Te": 3.4}, "neighbours": {"Tl": "9 Te at 3.40 to 4.00 Å and 3 Tl (1 at 3.61, 1 at 3.77 and 1 at 3.85 Å)", "Te1": "2 Te at 3.02 Å (179° apart) and 6 Tl (2 at 3.40, 2 at 3.65 and 2 at 3.84 Å)", "Te2": "2 Te at 2.84 and 3.02 Å (94° apart) and 6 Tl at 3.43 to 4.00 Å"}, "lowest_mixture_of_other_formulas": [{"formula": "TlTe", "space_group": "I4/mcm", "share_of_atoms": 0.8, "formation_energy_eV_per_atom": -0.276, "structure_is_from": "the Materials Project"}, {"formula": "Te", "share_of_atoms": 0.2}], "energy_above_that_mixture_meV_per_atom": -3}, "measured": ["The measured enthalpy of formation is −0.187 eV per atom, at 298 K, by electromotive force measurements, taken here to be of the form with space group C2/c (quoted by Imamaliyeva et al., Bulletin of the University of Karaganda – Chemistry, 2021).", "The measured band gap is 0.68 eV, at an unstated temperature, taken here to be of the form with space group C2/c (quoted by Tao et al., arXiv:1111.0793, 2011).", "A measured enthalpy of formation is usually for about 298 K, and from the elements in their standard states. It includes zero-point motion and the heat that the compound and its elements take up from 0 K, which a calculated formation energy leaves out.", "A measured gap includes the effects of vibrations and of spin–orbit coupling, which usually narrow it, and an optical one is lower again by the exciton's binding. Where the gap is indirect, a value that isn't said to be direct or indirect may be the lowest direct gap.", "Measured: band gap 0.7 eV.", "Measured: band gap 0.7 eV (single crystal, conductivity and Hall effect).", "Measured: band gap 0.68 eV.", "Measured on Tl2Te3 (monoclinic, Cc): density 7.988 g/cm³ (X-ray density, X-ray diffraction).", "Measured: formation enthalpy -90.2 kJ/mol (at 298 K, by electromotive force measurements).", "Measured on Tl2Te3 (Cc): volume 32.91 Å³/atom (diffraction)."], "structure": {"cell": {"a": 13.274, "b": 6.563, "c": 7.997, "beta": 106.7}, "sites": [["Tl", "8f", 0.107, 0.1559, 0.4493], ["Te", "4e", 0, 0.6389, 0.25], ["Te", "8f", 0.1822, 0.3557, 0.0786]], "relaxed_in": "r²SCAN+rVV10", "before_relaxation": {"source": "a calculated one from the Materials Project", "space_group": "C2/c", "cell": {"a": 13.428, "b": 6.644, "c": 8.123, "beta": 106.3}, "sites": [["Tl", "8f", 0.1078, 0.1607, 0.4491], ["Te", "4e", 0, 0.6421, 0.25], ["Te", "8f", 0.1809, 0.3538, 0.0732]]}}, "notes_on_the_results": {"notes": ["With a gap as narrow as this crystal's, r²SCAN+rVV10 can put the wrong valley lowest, as it does in Ge.", "Through its 9 Te, Tl shares faces with 6 Tl, edges with 7 Tl, and corners with 9 Tl.", "Only estimates put some other structures of this formula higher, so one may still be lower. They rest partly on a stored DFT result in our DFT code's r²SCAN, shifted by a fit to the scale of our DFT code's r²SCAN+rVV10, and partly on a structure that a learned potential relaxed, and DFT didn't. The nearest are in space groups Cc and P2_1/c, and are estimated to lie about 50 and 140 meV per atom higher.", "The relaxed crystal is itself among the listed phases, one from the Materials Project, and the Materials Project or the COD lists a sample in its space group.", "No moments survive from a start with parallel spins.", "The band gap is indirect, from a point near k = (0.17, 0.03, 0.13) to a point near k = (0.92, 0, −0.21). The least direct gap lies at a point near k = (0.25, 0.03, 0.17). Here k is in the reciprocal axes of the conventional cell."]}, "run_times": {"relaxation_and_ground_state": ["Our DFT code, r²SCAN+rVV10 single point, 2 runs (10 atoms): 12 s (48 k-points) and 21 s (30 k-points, spin-polarised) on 4 vCPUs (AMD EPYC).", "Our DFT code, r²SCAN+rVV10 relaxation, 3 runs (10 atoms): from 11 s (120 k-points, 2 steps) to 14 s (72 k-points, 7 steps) on 16 vCPUs (AMD EPYC), summing to 38 s.", "Our DFT code, r²SCAN+rVV10 single point with band energies, 3 runs (10 atoms, 72 k-points): from 10 s (bands at 35 k-points) to 15 s (bands at 113 k-points) on 16 vCPUs (AMD EPYC), summing to 37 s.", "Our DFT code, r²SCAN+rVV10+SOC single point with band energies, 2 runs (10 atoms, 48 k-points): 15 s (bands at 12 k-points) and 33 s (with a search for the band edges over many further k-points) on 16 vCPUs (AMD EPYC).", "Together these used 35 vCPU-minutes."]}}